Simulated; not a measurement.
{"formula": "LaYSn", "space_group": "I4/mmm", "property": "plasma frequency and Fermi velocity", "method": {"name": "r²SCAN", "program": "The DFT code and BoltzTraP2 26.3.1", "known_error": "In our tests on 28 metals, its plasma frequencies missed the measured ones by 13% in the median and were mostly too high, most of all in the magnets Fe and FeSn, at 1.7 and 2.6 times the measured."}, "notes": ["BoltzTraP2 interpolated the bands from 264 irreducible k-points. The sums over the Fermi surface are at 300 K, without spin–orbit coupling. The plasma frequency is Drude's, unscreened. All electrons are taken to have one mean free path λ, which isn't calculated. Correlations that make electrons heavier are left out.", "These are the figures of the magnetic order that is given, and can change much with that order.", "The remaining notes are on the crystal's structure and ground state.", "r²SCAN can give a metal moments that are too large, or that the real one lacks, and can choose the wrong order."], "structure": {"cell": {"a": 4.732, "c": 17.424}, "sites": [["La", "4e", 0, 0, 0.1782], ["Y", "4c", 0, 0.5, 0], ["Sn", "4e", 0, 0, 0.3722]], "relaxed_in": "r²SCAN", "starting_structure": "a calculated one from the Alexandria database"}, "values": {"plasma_frequency_eV": 1.96, "rms_fermi_velocity_1e5_m_per_s": 2.98, "resistivity_times_mean_free_path_1e-16_ohm_m2": 40.7, "lowest_plasma_frequency_eV": 1.2, "highest_plasma_frequency_eV": 2.25, "resistivity_times_mean_free_path_along_best_axis_1e-16_ohm_m2": 31.5, "resistivity_times_mean_free_path_along_worst_axis_1e-16_ohm_m2": 97.6, "spin_polarisation_of_current_percent": 51}, "ground_state": {"method": "r²SCAN", "program": "dft", "energy_above_hull_meV_per_atom": 0, "magnetic_order": "ferromagnetic"}, "notes_on_the_results": {"notes": ["The plasma frequency is 2.25 eV in the ab plane and 1.20 along c, with a root mean square of 1.96.", "The resistivity times λ is 31.5 × 10⁻¹⁶ Ω m² in the ab plane and 97.6 along c, with a harmonic mean of 40.7.", "The mean plasma frequency is 1.70 eV for the majority spin and 0.97 eV for the minority spin, which add in squares. In these sums the two spins have 0.42 and 0.12 states per eV and atom, with root-mean-square velocities of 2.93 and 3.13 × 10⁵ m/s. With one relaxation time, the current's spin polarisation is 51%, in favour of the majority spin."]}, "run_times": {"this_property": ["r²SCAN single point with band energies, 5 runs (6 atoms, 512 k-points, spin-polarised): from 13 s (bands at 108 k-points) to 30 s (bands at 320 k-points) on 16 vCPUs (AMD EPYC), summing to 1.8 min.", "BoltzTraP2, band interpolation and Boltzmann transport, 3 runs (6 atoms, 11 bands): from 4 s (46 irreducible k-points) to 4 s (264 irreducible k-points) on 4 vCPUs (AMD EPYC), summing to 12 s.", "Together these used 29 vCPU-minutes."]}}